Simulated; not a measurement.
{"material": "amorphous Sb₄₇Ge₁₈S₃₅", "family": "selector and phase-change alloys", "design": {"base": "Sb", "second": "S", "second_percent": 35, "third": "Ge", "third_percent": 18, "fourth": null, "fourth_percent": 0}, "nominal_atomic_percent": {"Ge": 18.0, "S": 35.0, "Sb": 47.0}, "method": "A learned potential (a NEP) cooled 6 melts of about 100 atoms (starting temperature 1200 K) at 0.7 K/ps, under 0.3 GPa, and another, PET-MAD, annealed them. r²SCAN+rVV10 then relaxed each glass's atoms and volume at 0 K. The melts were cooled under a load, which was chosen to bring six trial glasses near their measured densities. So fast a quench leaves more disorder than a real glass has, and the composition may really crystallise or unmix. The cells were relaxed in r²SCAN+rVV10 at one k-point, without spin, first by VASP and then more tightly by our DFT code, which moved a cell's atoms by up to 0.09 Å. The density, the neighbours, the spectrum and HSE06's levels are our DFT code's, of the cells as it left them. The moduli, the formation energy and any dielectric constant are VASP's, of the cells as VASP had left them. A cell counts as relaxed if no force is over 0.15 eV/Å. A learned potential proposes how the ions follow a strain or a field, and directions in which it slides are pinned. That can leave one cell's modulus a fifth too high. The moduli are Voigt's averages, an upper bound. Neighbours are counted within 0.4 Å of the sum of their covalent radii but not across four-membered rings, and their means are over the atoms. The mean bond length averages each kind of bond's median. The formation energy is from the elements' crystals and molecules, whose runs had their own cutoff and k-meshes, with no correction. The electrons' responses are plain r²SCAN's. The spectrum is our DFT code's, of independent electrons on a 2×2×2 mesh, with the empty bands raised by HSE06's shift. Tauc's line is fitted where α is 100,000 to 400,000 per cm. The index is at 1550 nm, from that spectrum alone. The index leaves out the defects' absorption, below the Tauc gap or under 0.25 eV in r²SCAN. A nearly gapless cell's index can be a fifth from the others'. In plain r²SCAN the mean gap of the cells is 0.53 eV at Γ, but 0.28 eV on the spectrum's mesh, so a gap at Γ can overstate a cell's band gap.", "check_against_measurements": {"summary": "Against measurements on chalcogenide films and glasses, this method's mean error, and its root-mean-square error in a change, were: density 3% low and 4% (32 cases, and 1 with no value); Young's modulus 14% low and 20% (32 cases); index 7% high and 11% (18 cases); dielectric constant κ 4% high and 24% (8 cases, and 2 with no value); Tauc gap 22% low and 29% (27 cases). Over amorphous materials of all sorts, they were 1% high and 2% for 50 bond lengths, and 1% high and 13% for 53 coordination numbers. Between like materials the Tauc gap did no better than predicting no change. There were too few cases to judge dielectric constant κ. No formation energy or thermal conductivity was compared. The check didn't have our DFT code's relaxation, spectra and levels, so the errors with those are untested.", "properties": {"density": {"bar": "met", "least_change_taken_as_resolved": "10%"}, "Young's modulus": {"bar": "missed, with an error in a change of 20%, against a bar of 13% and 44% for predicting no change", "least_change_taken_as_resolved": "22%"}, "refractive index": {"bar": "missed, with an error in a change of 11%, against a bar of 3.5% and 22% for predicting no change", "least_change_taken_as_resolved": "13%"}, "mean bond length": {"bar": "missed, with an error in a change of 2.7% among films, against a bar of 2% and 22% for predicting no change", "least_change_taken_as_resolved": "4%"}, "mean coordination number": {"bar": "missed, with an error in a change of 13% (15% among films), against a bar of 10% and 69% for predicting no change", "least_change_taken_as_resolved": "17%"}}, "failed": {"Tauc gap, between like materials": "an error in a change of 29%, against a bar of 9% and 24% for predicting no change"}}, "density_g_per_cm3": {"mean": 4.775, "standard_error": 0.016, "cells": 6}, "youngs_modulus_gpa": null, "refractive_index": {"mean": 4.22, "standard_error": 0.067, "cells": 6}, "tauc_gap_ev": {"mean": 0.618, "standard_error": 0.052, "cells": 6}, "mean_coordination": {"mean": 2.883, "standard_error": 0.006, "cells": 6}, "mean_bond_length_angstrom": {"mean": 2.593, "standard_error": 0.003, "cells": 6}, "formation_energy_ev_per_atom": {"mean": -0.063, "standard_error": 0.003, "cells": 6}, "reuss_lower_bound_on_youngs_modulus_gpa": null, "neighbours": {"Ge": {"Ge": {"number": 0.167, "median_distance_angstrom": 2.533}, "S": {"number": 2.435, "median_distance_angstrom": 2.27}, "Sb": {"number": 1.157, "median_distance_angstrom": 2.704}}, "S": {"Ge": {"number": 1.252, "median_distance_angstrom": 2.27}, "Sb": {"number": 0.867, "median_distance_angstrom": 2.495}}, "Sb": {"Ge": {"number": 0.443, "median_distance_angstrom": 2.704}, "S": {"number": 0.645, "median_distance_angstrom": 2.495}, "Sb": {"number": 2.028, "median_distance_angstrom": 2.907}}}, "spectrum": {"note": "Near and below the gap it includes the defect states that so fast a quench leaves. There one cell's transition can dominate, and so coarse a mesh can exaggerate it. Points that those lowest transitions dominate are left out.", "photon_energy_ev": [0.1, 1.1, 1.6, 2.1, 2.6, 3.1, 3.6], "epsilon_2": [0.0, 5.951, 9.374, 12.061, 13.646, 14.118, 13.661]}, "each_cells_hse06_gap_between_levels_at_gamma_ev": [0.481, 0.938, 0.841, 1.017, 0.504, 0.697], "hse06_shift_of_the_spectrum_ev": 0.268, "each_cells_refractive_index": [4.538, 4.156, 4.168, 4.04, 4.28, 4.19], "notes_on_the_results": {"why_null": "Values of youngs_modulus_gpa and reuss_lower_bound_on_youngs_modulus_gpa that aren't known to be sound are left out.", "remarks": ["Cell 1 gave no response to a field. As VASP had left it, its gap in r²SCAN is under 0.25 eV, which is too narrow for a finite field.", "Cell 2 gave no response to a field. As VASP had left it, its Born charges missed their sum rule by over 0.1 e an atom, as a stalled run's can, and it is left out.", "Cell 3 gave no response to a field. The electrons didn't reach self-consistency.", "Cell 4 gave no response to a field. As VASP had left it, its Born charges missed their sum rule by over 0.1 e an atom, as a stalled run's can, and it is left out.", "HSE06's highest filled and lowest empty levels at Γ may be a defect's.", "HSE06's shift is how much further apart it puts the six levels on each side of the gap, on average, than r²SCAN does.", "Tauc's line is fitted to the cells' mean r²SCAN spectrum of independent electrons, raised by HSE06's shift, where α is 100,000 to 400,000 cm⁻¹.", "The cells that have a spectrum have a mean density of 4.775 g/cm³.", "These cells' mean spectrum absorbs at the index's wavelength (α is about 40,000 cm⁻¹), so that figure is the real part."]}, "run_times": ["melt and quench on a learned NEP in LAMMPS, and an anneal on PET-MAD-S 1.6, 6 runs (98 to 102 atoms): 824 to 1,290 s each on 4 vCPUs (AMD EPYC, Intel Xeon).", "r²SCAN+rVV10 relaxation in our DFT code, 6 runs (98 to 102 atoms): 54 to 177 s each on 8 vCPUs (AMD EPYC).", "r²SCAN optical spectrum and HSE06 levels in our DFT code, 6 runs (98 to 102 atoms): 106 to 224 s each on 16 vCPUs (AMD EPYC, Intel Xeon)."]}